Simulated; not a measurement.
{"series": "Core levels after adsorption of aniline on Ru(0001)", "what_changes": "how the surface is ended", "about": "These values are gathered from the members' own records, and the series may have further members that aren't given here. A pair of members is compared in the methods that have both. The methods disagree on it if two put it in opposite orders, each by more than any stated margin, and it's otherwise too close to tell if one is within that margin. Signs are counted likewise. A percentage is null where the mean size is within the margin. Agreement between methods doesn't show that they're right.", "quantities": [{"quantity": "N 1s binding energy from the Fermi level, in eV", "methods_and_checks": ["Plane-wave PAW DFT in VASP 6.6.1, as the difference of total energies with and without a core hole, corrected on a surface for the hole's periodic images. Each functional takes the same structure, which r²SCAN+rVV10 in our DFT code relaxed, mostly from a learned potential's proposal. Each element's binding energies are tied to one measured line, so the functionals' agreement on their size shows little, and it's their changes between members that test them. The runs have a frozen core, and on our test molecules r²SCAN's 2p shifts of Al, Si, P and S were on average 6 to 7% larger than all-electron PySCF's, by up to 0.6 eV, and some metals' were off by as large a share or more. A small shift whose initial- and final-state parts nearly cancel can be off by a larger one. A member with unlike atoms of an element gives the sort that its note names. Unless the quantity names an element, that atom can be of another element from one member to the next, as the one that binds comes first. Outside metals each face has its own zero, its vacuum level, so a change of binding energy between faces includes that of their potentials, and spectra wouldn't show it as it stands. Members can differ in their site and coverage, and their own records have the known errors."], "members": [{"member": "bare Ru(0001)", "note": "1s of N in aniline, bonded to 2 H and C, and to Ru of the surface; its sort is unchecked against measurements", "r²SCAN": 400.55, "RPBE": 400.5, "PBEsol": 400.53}, {"member": "Ru(0001), with a full layer of H in fcc hollows", "note": "1s of N in aniline (which has no bond to the surface), bonded to 2 H and C; its sort is unchecked against measurements", "r²SCAN": 399.01, "RPBE": 399.03, "PBEsol": 399.0}, {"member": "Ru(0001), with a quarter layer of O in hcp hollows (2×2)", "note": "1s of N in aniline, bonded to 2 H and C, and to Ru of the surface; its sort is unchecked against measurements", "r²SCAN": 399.94, "RPBE": 399.96, "PBEsol": 399.94}], "agreement": {"margin": 0.1, "all methods": {"on_each_member's_sign": {"agree": 3, "disagree": 0}, "on_each_pair's_order": {"agree": 3, "disagree": 0}}, "RPBE against r²SCAN": {"on_each_member's_sign": {"agree": 3, "disagree": 0}, "on_each_pair's_order": {"agree": 3, "disagree": 0}, "mean_difference": -0.00333, "mean_absolute_difference_as_percent_of_the_mean_size": 0.0, "mean_absolute_difference_in_changes_between_members_as_percent_of_their_mean_size": 4.5}, "PBEsol against r²SCAN": {"on_each_member's_sign": {"agree": 3, "disagree": 0}, "on_each_pair's_order": {"agree": 3, "disagree": 0}, "mean_difference": -0.01, "mean_absolute_difference_as_percent_of_the_mean_size": 0.0, "mean_absolute_difference_in_changes_between_members_as_percent_of_their_mean_size": 1.3}}}, {"quantity": "shift from free aniline's N bonded to 2 H and C, in eV", "methods_and_checks": ["Plane-wave PAW DFT in VASP 6.6.1, as the difference of total energies with and without a core hole, corrected on a surface for the hole's periodic images. Each functional takes the same structure, which r²SCAN+rVV10 in our DFT code relaxed, mostly from a learned potential's proposal. Each element's binding energies are tied to one measured line, so the functionals' agreement on their size shows little, and it's their changes between members that test them. The runs have a frozen core, and on our test molecules r²SCAN's 2p shifts of Al, Si, P and S were on average 6 to 7% larger than all-electron PySCF's, by up to 0.6 eV, and some metals' were off by as large a share or more. A small shift whose initial- and final-state parts nearly cancel can be off by a larger one. A member with unlike atoms of an element gives the sort that its note names. Unless the quantity names an element, that atom can be of another element from one member to the next, as the one that binds comes first. Outside metals each face has its own zero, its vacuum level, so a change of binding energy between faces includes that of their potentials, and spectra wouldn't show it as it stands. Members can differ in their site and coverage, and their own records have the known errors."], "members": [{"member": "bare Ru(0001)", "note": "1s of N in aniline, bonded to 2 H and C, and to Ru of the surface; counted from free aniline's N bonded to 2 H and C; its sort is unchecked against measurements", "r²SCAN": 0.32, "RPBE": 0.17, "PBEsol": 0.39}, {"member": "Ru(0001), with a full layer of H in fcc hollows", "note": "1s of N in aniline (which has no bond to the surface), bonded to 2 H and C; counted from free aniline's N bonded to 2 H and C; its sort is unchecked against measurements", "r²SCAN": -1.27, "RPBE": -1.34, "PBEsol": -1.28}, {"member": "Ru(0001), with a quarter layer of O in hcp hollows (2×2)", "note": "1s of N in aniline, bonded to 2 H and C, and to Ru of the surface; counted from free aniline's N bonded to 2 H and C; its sort is unchecked against measurements", "r²SCAN": -0.13, "RPBE": -0.22, "PBEsol": -0.07}], "agreement": {"margin": 0.1, "all methods": {"on_each_member's_sign": {"agree": 2, "disagree": 0, "too_close_to_tell": 1}, "on_each_pair's_order": {"agree": 3, "disagree": 0}}, "RPBE against r²SCAN": {"on_each_member's_sign": {"agree": 3, "disagree": 0}, "on_each_pair's_order": {"agree": 3, "disagree": 0}, "mean_difference": -0.103, "mean_absolute_difference_as_percent_of_the_mean_size": 18.0, "mean_absolute_difference_in_changes_between_members_as_percent_of_their_mean_size": 5.0}, "PBEsol against r²SCAN": {"on_each_member's_sign": {"agree": 2, "disagree": 0, "too_close_to_tell": 1}, "on_each_pair's_order": {"agree": 3, "disagree": 0}, "mean_difference": 0.04, "mean_absolute_difference_as_percent_of_the_mean_size": 8.1, "mean_absolute_difference_in_changes_between_members_as_percent_of_their_mean_size": 5.0}}}, {"quantity": "C 1s binding energy from the Fermi level, in eV", "methods_and_checks": ["Plane-wave PAW DFT in VASP 6.6.1, as the difference of total energies with and without a core hole, corrected on a surface for the hole's periodic images. Each functional takes the same structure, which r²SCAN+rVV10 in our DFT code relaxed, mostly from a learned potential's proposal. Each element's binding energies are tied to one measured line, so the functionals' agreement on their size shows little, and it's their changes between members that test them. The runs have a frozen core, and on our test molecules r²SCAN's 2p shifts of Al, Si, P and S were on average 6 to 7% larger than all-electron PySCF's, by up to 0.6 eV, and some metals' were off by as large a share or more. A small shift whose initial- and final-state parts nearly cancel can be off by a larger one. A member with unlike atoms of an element gives the sort that its note names. Unless the quantity names an element, that atom can be of another element from one member to the next, as the one that binds comes first. Outside metals each face has its own zero, its vacuum level, so a change of binding energy between faces includes that of their potentials, and spectra wouldn't show it as it stands. Members can differ in their site and coverage, and their own records have the known errors."], "members": [{"member": "bare Ru(0001)", "note": "1s of C in aniline, bonded to H and 2 C, and to Ru of the surface; its sort is unchecked against measurements", "r²SCAN": 284.55, "RPBE": 284.55, "PBEsol": 284.63}, {"member": "Ru(0001), with a full layer of H in fcc hollows", "note": "1s of C in aniline (which has no bond to the surface), bonded to N and 2 C; its own record has a doubt; its sort is unchecked against measurements", "r²SCAN": 285.27, "RPBE": 285.21, "PBEsol": 285.29}, {"member": "Ru(0001), with a quarter layer of O in hcp hollows (2×2)", "note": "1s of C in aniline, bonded to 2 C and N; its sort is unchecked against measurements", "r²SCAN": 285.43, "RPBE": 285.37, "PBEsol": 285.42}]}, {"quantity": "shift from free aniline's C bonded to H and 2 C, in eV", "methods_and_checks": ["Plane-wave PAW DFT in VASP 6.6.1, as the difference of total energies with and without a core hole, corrected on a surface for the hole's periodic images. Each functional takes the same structure, which r²SCAN+rVV10 in our DFT code relaxed, mostly from a learned potential's proposal. Each element's binding energies are tied to one measured line, so the functionals' agreement on their size shows little, and it's their changes between members that test them. The runs have a frozen core, and on our test molecules r²SCAN's 2p shifts of Al, Si, P and S were on average 6 to 7% larger than all-electron PySCF's, by up to 0.6 eV, and some metals' were off by as large a share or more. A small shift whose initial- and final-state parts nearly cancel can be off by a larger one. A member with unlike atoms of an element gives the sort that its note names. Unless the quantity names an element, that atom can be of another element from one member to the next, as the one that binds comes first. Outside metals each face has its own zero, its vacuum level, so a change of binding energy between faces includes that of their potentials, and spectra wouldn't show it as it stands. Members can differ in their site and coverage, and their own records have the known errors."], "members": [{"member": "bare Ru(0001)", "note": "1s of C in aniline, bonded to H and 2 C, and to Ru of the surface; counted from free aniline's C bonded to H and 2 C (the one at 289.86 eV in r²SCAN, 1.39 and 1.40 Å from its heavy neighbours); its sort is unchecked against measurements. Of its like atoms that share a line, only the one with the hole gives the shift. They differ in the gas, so a step to another member can include a change of atom.", "r²SCAN": -0.26, "RPBE": -0.36, "PBEsol": -0.15}, {"member": "Ru(0001), with a full layer of H in fcc hollows", "note": "1s of C in aniline (which has no bond to the surface), bonded to H and 2 C; counted from free aniline's C bonded to H and 2 C (the one at 289.86 eV in r²SCAN, 1.39 and 1.40 Å from its heavy neighbours); its sort is unchecked against measurements. Of its like atoms that share a line, only the one with the hole gives the shift. They differ in the gas, so a step to another member can include a change of atom.", "r²SCAN": -1.03, "RPBE": -1.1, "PBEsol": -1.04}, {"member": "Ru(0001), with a quarter layer of O in hcp hollows (2×2)", "note": "1s of C in aniline, bonded to H and 2 C; counted from free aniline's C bonded to H and 2 C (the one at 290.08 eV in r²SCAN, 1.39 and 1.39 Å from its heavy neighbours); its sort is unchecked against measurements. Of its like atoms that share a line, only the one with the hole gives the shift. They differ in the gas, so a step to another member can include a change of atom.", "r²SCAN": -0.53, "RPBE": -0.63, "PBEsol": -0.52}], "agreement": {"margin": 0.1, "all methods": {"on_each_member's_sign": {"agree": 3, "disagree": 0}, "on_each_pair's_order": {"agree": 3, "disagree": 0}}, "RPBE against r²SCAN": {"on_each_member's_sign": {"agree": 3, "disagree": 0}, "on_each_pair's_order": {"agree": 3, "disagree": 0}, "mean_difference": -0.09, "mean_absolute_difference_as_percent_of_the_mean_size": 14.8, "mean_absolute_difference_in_changes_between_members_as_percent_of_their_mean_size": 3.9}, "PBEsol against r²SCAN": {"on_each_member's_sign": {"agree": 3, "disagree": 0}, "on_each_pair's_order": {"agree": 3, "disagree": 0}, "mean_difference": 0.0367, "mean_absolute_difference_as_percent_of_the_mean_size": 7.1, "mean_absolute_difference_in_changes_between_members_as_percent_of_their_mean_size": 15.6}}}, {"quantity": "shift from free aniline's C bonded to N and 2 C, in eV", "methods_and_checks": ["Plane-wave PAW DFT in VASP 6.6.1, as the difference of total energies with and without a core hole, corrected on a surface for the hole's periodic images. Each functional takes the same structure, which r²SCAN+rVV10 in our DFT code relaxed, mostly from a learned potential's proposal. Each element's binding energies are tied to one measured line, so the functionals' agreement on their size shows little, and it's their changes between members that test them. The runs have a frozen core, and on our test molecules r²SCAN's 2p shifts of Al, Si, P and S were on average 6 to 7% larger than all-electron PySCF's, by up to 0.6 eV, and some metals' were off by as large a share or more. A small shift whose initial- and final-state parts nearly cancel can be off by a larger one. A member with unlike atoms of an element gives the sort that its note names. Unless the quantity names an element, that atom can be of another element from one member to the next, as the one that binds comes first. Outside metals each face has its own zero, its vacuum level, so a change of binding energy between faces includes that of their potentials, and spectra wouldn't show it as it stands. Members can differ in their site and coverage, and their own records have the known errors."], "members": [{"member": "bare Ru(0001)", "note": "1s of C in aniline, bonded to N and 2 C; counted from free aniline's C bonded to N and 2 C; its sort is unchecked against measurements", "r²SCAN": -0.38, "RPBE": -0.49, "PBEsol": -0.25}, {"member": "Ru(0001), with a full layer of H in fcc hollows", "note": "1s of C in aniline (which has no bond to the surface), bonded to N and 2 C; counted from free aniline's C bonded to N and 2 C; its own record has a doubt; its sort is unchecked against measurements", "r²SCAN": -1.06, "RPBE": -1.14, "PBEsol": -1.08}, {"member": "Ru(0001), with a quarter layer of O in hcp hollows (2×2)", "note": "1s of C in aniline, bonded to 2 C and N; counted from free aniline's C bonded to N and 2 C; its sort is unchecked against measurements", "r²SCAN": -0.69, "RPBE": -0.8, "PBEsol": -0.68}], "agreement": {"margin": 0.1, "all methods": {"on_each_member's_sign": {"agree": 3, "disagree": 0}, "on_each_pair's_order": {"agree": 3, "disagree": 0}}, "RPBE against r²SCAN": {"on_each_member's_sign": {"agree": 3, "disagree": 0}, "on_each_pair's_order": {"agree": 3, "disagree": 0}, "mean_difference": -0.1, "mean_absolute_difference_as_percent_of_the_mean_size": 14.1, "mean_absolute_difference_in_changes_between_members_as_percent_of_their_mean_size": 4.4}, "PBEsol against r²SCAN": {"on_each_member's_sign": {"agree": 3, "disagree": 0}, "on_each_pair's_order": {"agree": 3, "disagree": 0}, "mean_difference": 0.04, "mean_absolute_difference_as_percent_of_the_mean_size": 7.5, "mean_absolute_difference_in_changes_between_members_as_percent_of_their_mean_size": 22.1}}}, {"quantity": "shift from the substrate's own line, of a surface atom that the species has changed, in eV", "methods_and_checks": ["Plane-wave PAW DFT in VASP 6.6.1, as the difference of total energies with and without a core hole, corrected on a surface for the hole's periodic images. Each functional takes the same structure, which r²SCAN+rVV10 in our DFT code relaxed, mostly from a learned potential's proposal. Each element's binding energies are tied to one measured line, so the functionals' agreement on their size shows little, and it's their changes between members that test them. The runs have a frozen core, and on our test molecules r²SCAN's 2p shifts of Al, Si, P and S were on average 6 to 7% larger than all-electron PySCF's, by up to 0.6 eV, and some metals' were off by as large a share or more. A small shift whose initial- and final-state parts nearly cancel can be off by a larger one. A member with unlike atoms of an element gives the sort that its note names. Unless the quantity names an element, that atom can be of another element from one member to the next, as the one that binds comes first. Outside metals each face has its own zero, its vacuum level, so a change of binding energy between faces includes that of their potentials, and spectra wouldn't show it as it stands. Members can differ in their site and coverage, and their own records have the known errors."], "members": [{"member": "bare Ru(0001)", "note": "3d5/2 of surface Ru bonded to 9 Ru, and to C of the species; its sort is unchecked against measurements", "r²SCAN": -0.27, "RPBE": -0.24, "PBEsol": -0.23}, {"member": "Ru(0001), with a quarter layer of O in hcp hollows (2×2)", "note": "3d5/2 of surface Ru bonded to 9 Ru, and to N of the species; its sort is unchecked against measurements", "r²SCAN": -0.31, "RPBE": -0.29, "PBEsol": -0.26}], "agreement": {"margin": 0.1, "all methods": {"on_each_member's_sign": {"agree": 2, "disagree": 0}, "on_each_pair's_order": {"agree": 0, "disagree": 0, "too_close_to_tell": 1}}, "RPBE against r²SCAN": {"on_each_member's_sign": {"agree": 2, "disagree": 0}, "on_each_pair's_order": {"agree": 0, "disagree": 0, "too_close_to_tell": 1}, "mean_difference": 0.025, "mean_absolute_difference_as_percent_of_the_mean_size": 8.6, "mean_absolute_difference_in_changes_between_members_as_percent_of_their_mean_size": null}, "PBEsol against r²SCAN": {"on_each_member's_sign": {"agree": 2, "disagree": 0}, "on_each_pair's_order": {"agree": 0, "disagree": 0, "too_close_to_tell": 1}, "mean_difference": 0.045, "mean_absolute_difference_as_percent_of_the_mean_size": 15.5, "mean_absolute_difference_in_changes_between_members_as_percent_of_their_mean_size": null}}}]}